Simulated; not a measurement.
{"formula": "LiBrO4·3H2O", "space_group": "P6_3mc", "property": "effective masses", "method": {"name": "r²SCAN+rVV10 without spin–orbit coupling or phonons, as the bare bands' conductivity masses, averaged over each edge's carriers at 300 K", "program": "The DFT code and BoltzTraP2 26.3.1", "known_error": "We have no test on bands as narrow as its holes', whose masses depend strongly on the functional, and whose real carriers often hop as small polarons, while in our tests the electrons' masses of 12 semiconductors were 8% off HSE06's."}, "notes": ["A carrier's mass is the harmonic mean over directions.", "The distance to the next band is the least at one k-point, among the states within 0.1 eV of the edge.", "Values are capped at 50 mₑ. A heavier mass is only rough, and the interpolation's noise can make it far too light.", "The remaining notes are on the crystal's structure and ground state.", "The gap in r²SCAN+rVV10 is typically 20 to 30% too narrow, by our tests."], "structure": {"cell": {"a": 7.719, "c": 5.309}, "sites": [["Li", "2a", 0, 0, 0], ["H", "12d", 0.0652, 0.3301, 0.2463], ["Br", "2b", "1/3", "2/3", 0.7861], ["O", "2b", "1/3", "2/3", 0.0908], ["O", "6c", 0.1209, 0.8791, 0.2498], ["O", "6c", 0.4475, 0.5525, 0.6802]], "relaxed_in": "r²SCAN+rVV10", "starting_structure": "a measured one from the Crystallography Open Database"}, "values": {"electron_mass_mₑ": 0.94, "electron_masses_by_direction_mₑ": {"in the ab plane": 0.96, "along c": 0.9}, "electron_density_of_states_mass_mₑ": 0.9, "effective_density_of_conduction_states_at_300_K_per_cm3": 2.1e+19, "conduction_bottom_at": "Γ", "distance_to_the_next_conduction_band_eV": 0.8, "hole_mass_mₑ": 4.1, "hole_masses_by_direction_mₑ": {"in the ab plane": "over 50", "along c": 1.4}, "hole_density_of_states_mass_mₑ": 10, "effective_density_of_valence_states_at_300_K_per_cm3": 8.2e+20, "valence_top_at": "K", "distance_to_the_next_valence_band_eV": 0.06}, "ground_state": {"method": "r²SCAN+rVV10", "program": "dft", "energy_above_hull_meV_per_atom": 93, "magnetic_order": "none"}, "notes_on_the_results": {"notes": ["Holes, whose edge lies at K: 140 mₑ in the ab plane and 1.40 along c, with a harmonic mean of 4.11. Their density-of-states mass, with all bands and valleys, is 10.3 mₑ. At the edge's own wavevector, the next band lies 0.18 eV lower. Among the states within 0.1 eV of the edge, that vertical distance falls to about 0.06 eV.", "The remaining notes are on the crystal's structure and ground state.", "Its volume ends 7% smaller than in the measured structure from which it began. The calculation leaves out thermal and zero-point expansion."]}, "run_times": {"this_property": ["r²SCAN+rVV10 single point with band energies, 5 runs (30 atoms, 45 k-points): from 8 s (bands at 30 k-points) to 26 s (bands at 320 k-points) on 16 vCPUs (AMD EPYC), summing to 82 s.", "BoltzTraP2, band interpolation and Boltzmann transport (30 atoms, 7 bands, 144 irreducible k-points): 7 s on 4 vCPUs (Intel Xeon).", "Together these used 22 vCPU-minutes."]}}